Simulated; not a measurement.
{"formula": "TiFeP", "space_group": "Pnma", "property": "Raman spectrum", "method": {"name": "harmonic modes at Γ, from force constants by displacements in r²SCAN", "program": "The DFT code, with our own scripts for the modes and their symmetries", "known_error": "In our tests on 8 metals, half of 23 measured Raman lines were met within 2.1%, but three were 13 to 15% off."}, "notes": ["Only a few kinds of bond are examined in naming a mode's motion, so it may also stretch others.", "The lines' areas aren't calculated.", "Scattering by magnons is left out.", "The k-points can move a metal's low modes far: in our tests a denser mesh raised one by half in one metal, and made a large imaginary one real in another.", "The remaining notes are on the crystal's structure and ground state.", "r²SCAN puts the magnetic metals Cr, Fe and Co too low in energy beside many of their compounds, so one that has been made can seem unstable, most of all where that element is among its competing phases.", "r²SCAN can give a metal moments that are too large, or that the real one lacks, and can choose the wrong order."], "caution": "Some of these results are doubtful; see the notes after them.", "values": {"lines_allowed_by_symmetry": 18, "strongest_line_cm-1": null, "strongest_line_percent_of_area": null, "strongest_line_efficiency_1e-9_per_cm_per_sr": null, "total_efficiency_1e-9_per_cm_per_sr": null, "lines": [{"frequency_cm-1": 162, "symmetry": "Ag", "kinetic_energy_and_motion": "Fe 43%, Ti 31%, P 26%"}, {"frequency_cm-1": 164, "symmetry": "B1g", "kinetic_energy_and_motion": "Ti 62%, P 30%"}, {"frequency_cm-1": 181, "symmetry": "Ag", "kinetic_energy_and_motion": "Ti 52%, P 32%, Fe 17%"}, {"frequency_cm-1": 192, "symmetry": "B1g", "kinetic_energy_and_motion": "Fe 82%, Ti 16%"}, {"frequency_cm-1": 194, "symmetry": "B2g", "kinetic_energy_and_motion": "Ti 59%, Fe 27%"}, {"frequency_cm-1": 199, "symmetry": "B3g", "kinetic_energy_and_motion": "Fe 87%"}, {"frequency_cm-1": 231, "symmetry": "B3g", "kinetic_energy_and_motion": "Ti 99%"}, {"frequency_cm-1": 236, "symmetry": "B2g", "kinetic_energy_and_motion": "Fe 90%"}, {"frequency_cm-1": 244, "symmetry": "Ag", "kinetic_energy_and_motion": "Fe 73%, Ti 26%"}, {"frequency_cm-1": 258, "symmetry": "B2g", "kinetic_energy_and_motion": "Ti 79%, Fe 19%"}, {"frequency_cm-1": 262, "symmetry": "B2g", "kinetic_energy_and_motion": "Fe 52%, Ti 37%"}, {"frequency_cm-1": 268, "symmetry": "Ag", "kinetic_energy_and_motion": "Ti 58%, Fe 40%"}, {"frequency_cm-1": 359, "symmetry": "B2g", "kinetic_energy_and_motion": "P 82%; stretches Fe–P"}, {"frequency_cm-1": 363, "symmetry": "B3g", "kinetic_energy_and_motion": "P 87%; stretches Fe–P"}, {"frequency_cm-1": 367, "symmetry": "Ag", "kinetic_energy_and_motion": "P 67%, Ti 28%"}, {"frequency_cm-1": 377, "symmetry": "B2g", "kinetic_energy_and_motion": "P 83%; stretches Fe–P"}, {"frequency_cm-1": 403, "symmetry": "B1g", "kinetic_energy_and_motion": "P 69%, Ti 21%; stretches Fe–P"}, {"frequency_cm-1": 410, "symmetry": "Ag", "kinetic_energy_and_motion": "P 73%, Fe 22%; stretches Fe–P"}], "optical_modes_by_where_symmetry_allows_them": {"Raman": "6Ag + 3B1g + 6B2g + 3B3g", "infrared": "5B1u + 2B2u + 5B3u", "neither Raman nor infrared": "3Au"}}, "structure": {"cell": {"a": 6.115, "b": 3.433, "c": 7.19}, "sites": [["Ti", "4c", 0.0344, 0.25, 0.1691], ["Fe", "4c", 0.1356, 0.25, 0.5634], ["P", "4c", 0.2604, 0.25, 0.8688]], "relaxed_in": "r²SCAN", "starting_structure": "a calculated one from the Materials Project"}, "ground_state": {"method": "r²SCAN", "program": "dft", "energy_above_hull_meV_per_atom": 16, "magnetic_order": "antiferromagnetic"}, "notes_on_the_results": {"notes": ["In r²SCAN the crystal has no gap, so any laser would be in resonance.", "A separate calculation of its harmonic spectrum, by frozen waves, found no imaginary mode at its own wavevectors.", "The remaining notes are on the crystal's structure and ground state.", "The crystal lies 16 meV per atom above another structure of this formula, one from the Materials Project in space group P-62m."]}, "run_times": {"this_property": ["r²SCAN finite-difference Γ-point phonons with their ground state (12 atoms, 588 k-points, spin-polarised): 28 min on 16 vCPUs (AMD EPYC)."]}}